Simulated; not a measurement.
{"formula": "C8H5NiS5", "space_group": "P2_1", "property": "relaxed structure and formation energy", "method": {"name": "r²SCAN+rVV10", "program": "dft", "known_error": "On molecular and organic crystals with hydrogen in our tests, none with a Hubbard U, it put 14 formation energies 0.1 eV per atom below their measured enthalpies, and made volumes 5% too small, on average. Its competing phases and elements may have used any of our builds. Put on one zero, their energies agreed within 0.13 meV per atom in nine of ten, but about one magnetic run in fifty ended in another state."}, "notes": ["The hull is built from a list of measured and predicted phases of these elements, in the same method. Most of those were relaxed by a learned potential and then loosely by DFT, which in a few left the potential's cell as it was.", "In our tests the cohesive energies of 22 transition metals missed by 0.4 eV per atom on average, and a compound carries its elements' errors in proportion.", "The formation energy leaves out zero-point energy, which matters with so much hydrogen.", "The cohesive energy is relative to free atoms, and not to free molecules.", "An organic compound can lie far above the hull and still keep, since its bonds change only over high barriers.", "The groups are judged by their atoms' distances, and leave out bonds to metals.", "A label such as C1 counts that element's sites, in the structure's order.", "Our list of phases has no other structure of this formula, so none was compared.", "Its gap is called direct or indirect in the zone of the magnetic cell, which is twice as large as the crystal's primitive cell and folds its bands.", "Without a U, the gap in r²SCAN+rVV10 of a compound with moments on an open d shell can be several times too narrow.", "r²SCAN+rVV10 can choose the wrong magnetic order, or give one to a crystal that really has none."], "structure": {"cell": {"a": 5.772, "b": 7.848, "c": 11.663, "beta": 99.62}, "sites": [["Ni", "2a", 0.0265, -0.0033, 0.2712], ["C", "2a", 0.0634, 0.3301, 0.872], ["C", "2a", -0.0312, 0.1227, 0.1113], ["C", "2a", 0.0845, 0.9617, 0.1005], ["C", "2a", 0.1568, 0.9675, 0.5293], ["C", "2a", 0.2506, 0.5895, 0.8557], ["C", "2a", 0.2656, 0.4095, 0.8394], ["C", "2a", 0.3501, 0.0452, 0.4978], ["C", "2a", 0.4476, 0.0132, 0.7229], ["H", "2a", 0.023, 0.1957, 0.8682], ["H", "2a", 0.0424, 0.2466, 0.0988], ["H", "2a", 0.255, 0.946, 0.0752], ["H", "2a", 0.3784, 0.6833, 0.8398], ["H", "2a", 0.4075, 0.3435, 0.8086], ["S", "2a", 0.0827, 0.4159, 0.5726], ["S", "2a", 0.1684, 0.9337, 0.6769], ["S", "2a", 0.3543, 0.0967, 0.3551], ["S", "2a", 0.4235, 0.5937, 0.3895], ["S", "2a", 0.4215, 0.5084, 0.139]], "relaxed_in": "r²SCAN+rVV10", "before_relaxation": {"source": "a measured one from the Crystallography Open Database", "space_group": "P2_1", "cell": {"a": 5.918, "b": 7.933, "c": 11.732, "beta": 97.86}, "sites": [["Ni", "2a", 0.0609, 0, 0.2713], ["C", "2a", 0.025, 0.3329, 0.8678], ["C", "2a", 0.034, 0.1105, 0.1086], ["C", "2a", 0.1253, 0.9425, 0.1056], ["C", "2a", 0.1642, 0.97, 0.5273], ["C", "2a", 0.187, 0.5846, 0.8612], ["C", "2a", 0.215, 0.4185, 0.8444], ["C", "2a", 0.3536, 0.0471, 0.5], ["C", "2a", 0.4312, 0.0105, 0.72], ["H", "2a", 0.0066, 0.2165, 0.8652], ["H", "2a", 0.1039, 0.2122, 0.0941], ["H", "2a", 0.2692, 0.9156, 0.0876], ["H", "2a", 0.2944, 0.668, 0.8542], ["H", "2a", 0.3431, 0.3697, 0.8205], ["S", "2a", 0.0621, 0.4194, 0.5745], ["S", "2a", 0.1649, 0.9341, 0.6727], ["S", "2a", 0.3751, 0.0992, 0.3577], ["S", "2a", 0.4337, 0.5933, 0.3888], ["S", "2a", 0.4525, 0.506, 0.1432]]}}, "values": {"formation_energy_eV_per_atom": 0.114, "energy_above_hull_meV_per_atom": 272, "cohesive_energy_eV_per_atom": 4.81, "band_gap_eV": 0.57, "gap_is_direct": false, "least_direct_gap_eV": 0.6, "density_g_per_cm3": 2.04, "volume_Å3_per_atom": 13.71, "magnetic_order": "antiferromagnetic", "kind_of_order_is_decided_in_this_method": true, "net_moment_μB_per_formula_unit": 0.0, "covalent_groups_of_non_metals_per_formula_unit": {"C5H5": 1, "C3S5": 1}, "dimensions_of_bonding": 0, "is_polar": true, "nearest_neighbours_Å": {"C–H": 1.08, "C–C": 1.37, "C–S": 1.66, "Ni–C": 2.06}, "neighbours": {"Ni": "5 C (1 at 2.06, 2 at 2.09 and 2 at 2.12 Å) and 2 S at 2.12 and 2.13 Å", "C1, C2, C3, C5 and C6": "1 H at 1.08 Å, 2 C at 1.41 to 1.44 Å (C–C–C 107 to 109°) and 1 Ni at 2.06 to 2.12 Å", "C4 and C7": "1 C at 1.37 Å and 2 S at 1.71 to 1.73 Å", "C8": "3 S (1 at 1.66 and 2 at 1.73 Å)", "H1, H2, H3, H4 and H5": "1 C at 1.08 Å", "S1 and S3": "1 C at 1.71 to 1.72 Å and 1 Ni at 2.12 to 2.13 Å (C–S–Ni 102°)", "S2 and S4": "2 C at 1.73 Å (97 to 98° apart)", "S5": "1 C at 1.66 Å"}, "lowest_mixture_of_other_formulas": [{"formula": "C", "share_of_atoms": 0.355}, {"formula": "CH4", "space_group": "I-43m", "share_of_atoms": 0.329, "formation_energy_eV_per_atom": -0.258, "structure_is_from": "the Materials Project"}, {"formula": "NiS2", "space_group": "Pa-3", "share_of_atoms": 0.158, "formation_energy_eV_per_atom": -0.46, "structure_is_from": "the Materials Project"}, {"formula": "S", "share_of_atoms": 0.158}], "energy_above_that_mixture_meV_per_atom": 272}, "measured": ["Measured at an unlisted temperature: a = 5.918 Å, b = 7.933 Å, c = 11.732 Å and β = 97.86° (Dalton transactions, 2005; COD 7008182). The relaxed volume is 4.5% smaller. In the measured cell, the relaxed fractional coordinates put the farthest atom 0.56 Å from its measured place.", "Measured: volume 14.36 Å³/atom (293 K, diffraction)."], "notes_on_the_results": {"notes": ["DFT reaches this structure both by itself and after a learned potential has taken the relaxation's first steps. No distortion of lower symmetry was looked for, except any that an order of spins or orbitals brings, so the crystal may be unstable against one.", "The strongest bonds, judged by their lengths, form separate NiC₈H₅S₅ groups, and the shortest contact between those is H–H at 2.32 Å. Between atoms other than H it is C–S at 3.35 Å.", "The formation energy is relative to ferromagnetic fcc Ni, graphite, H₂ molecules and orthorhombic S₈."]}, "run_times": {"relaxation_and_ground_state": ["The learned potential PET-OMat, first guess at the structure, which DFT may not use (38 atoms): 25 s on 4 vCPUs (AMD EPYC).", "r²SCAN+rVV10 single point, 21 runs: from 8 s (38 atoms, 30 k-points, light settings) to 42 s (38 atoms, 96 k-points, spin-polarised) on 16 vCPUs, summing to 7.0 min.", "r²SCAN+rVV10 relaxation, 8 runs (spin-polarised): from 32 s (38 atoms, 16 k-points, 8 steps) to 4.3 min (76 atoms, 48 k-points, 7 steps) on 16 vCPUs, summing to 13 min.", "r²SCAN+rVV10 single point with band energies, 3 runs (76 atoms, 48 k-points, spin-polarised): from 55 s (bands at 10 k-points) to 3.0 min (bands at 73 k-points) on 16 vCPUs (AMD EPYC), summing to 6.0 min.", "Together these used 7.1 vCPU-hours."]}}